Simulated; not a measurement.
{"formula": "Rb3UNp3S8", "space_group": "R-3m", "property": "Mössbauer parameters", "of": {"nucleus": "237Np"}, "method": {"name": "r²SCAN+rVV10", "program": "dft", "known_error": "In our tests its isomer shifts missed 6 measured ones by 6 mm/s on average, of a range of 92."}, "notes": ["The parameters are for atoms at rest. They are calculated with harder PAW data than usual. Velocities are for the γ ray of 59.54 keV. The coupling is eQVzz, for the ground level's tabulated quadrupole moment Q of +3886 mb (Stone, IAEA, INDC(NDS)-0833, 2021).", "The isomer shift is against NpAl₂, from the density at the nucleus by a straight line that is fitted to the measured shifts of 6 sites. So few sites, of which only one is in a metal, make the known error itself unsure. The one of Np(VI) was missed by 16 mm/s when it was left out of the fit. We haven't compared this nucleus's calculated couplings with measured ones.", "Spin–orbit coupling is left out, which can move the gradients at and beside U and Np. In our tests it moved some heavy elements' by next to nothing, and Bi's in Bi₂Se₃ by over half.", "The gradients are those of the magnetic state, whose order, uneven filling of the orbitals or slight distortion can give a site a gradient or an asymmetry that the structure's symmetry forbids.", "The remaining notes are on the crystal's structure and ground state.", "A partly filled 5f shell has several states in r²SCAN, and a calculation can end in one that is up to 0.1 eV per atom above the lowest, with another gap and another ranking of the magnetic orders.", "The ground state's moments on uranium and neptunium are the spins alone, without the orbital moments that spin–orbit coupling brings. The real moments on uranium and neptunium, and their order, may be quite different, or they may vanish.", "r²SCAN puts the filled 5f levels of uranium and neptunium too high and the empty ones too low, so the real gap may be much wider than r²SCAN's.", "With spin–orbit coupling a gap in r²SCAN+rVV10 is usually too narrow, so it needn't be nearer the real one than the gap without.", "r²SCAN+rVV10 can choose the wrong magnetic order, or give one to a crystal that really has none."], "caution": "The crystal's structure or ground state is in some doubt; see the notes after the results.", "structure": {"cell": {"a": 8.26, "c": 22.983}, "sites": [["Rb", "9d", 0.5, 0, 0.5], ["U", "3a", 0, 0, 0], ["Np", "9e", 0.5, 0, 0], ["S", "6c", 0, 0, 0.2683], ["S", "18h", 0.1629, 0.8371, 0.0631]], "relaxed_in": "r²SCAN+rVV10", "starting_structure": "a calculated one from the Alexandria database"}, "values": {"sites": {"Np": {"isomer_shift_mm_per_s": 21, "quadrupole_coupling_mm_per_s": null}}}, "ground_state": {"method": "r²SCAN+rVV10", "program": "dft", "energy_above_hull_meV_per_atom": 14, "magnetic_order": "ferromagnetic", "kind_of_order_is_decided_in_this_method": false}, "notes_on_the_results": {"notes": ["At Np the calculation gives a quadrupole coupling eQVzz of +33.37 mm/s, from Vzz = +17.1 at 55° to its shortest bond (to S) and η = 0.24, with Vzz in 10²¹ V/m².", "No quadrupole coupling is given as a value, since the f shell may be partly filled, and this calculation can't be relied on for which of its orbitals are filled.", "No hyperfine field is given, since at Np it usually comes mostly from the 5f electrons' orbital moment, which needs spin–orbit coupling.", "The remaining notes are on the crystal's structure and ground state.", "The magnetic order is undecided, since the lowest states are too close to rank with confidence.", "The magnetic order is in doubt, since the runs that ranked the orders may have filled the orbitals differently."]}, "run_times": {"this_property": ["r²SCAN+rVV10 single point with electric field gradients (15 atoms, 108 k-points, spin-polarised, 800 eV cutoff): 3.1 min on 16 vCPUs (AMD EPYC)."]}}